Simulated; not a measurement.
{"series": "Reduction of Ru(IV) with 2 × fluoride, at a net charge of q, to Ru(III), with a proton for each electron", "what_changes": "the net charge q, by protons", "about": "These values are gathered from the members' own records, and the series may have further members that aren't given here. A pair of members is compared in the methods that have both. The methods disagree on it if two put it in opposite orders, each by more than any stated margin, and it's otherwise too close to tell if one is within that margin. Signs are counted likewise. A percentage is null where the mean size is within the margin. Agreement between methods doesn't show that they're right.", "quantities": [{"quantity": "standard potential against the hydrogen electrode, in V, with 12 outer waters", "methods_and_checks": ["Single points in def2-TZVPD and SMD water, with any CCSD(T) in a local approximation (DLPNO) and near its basis limit, on B3LYP-D4's structures and vibrations of the lowest forms that a learned potential proposed, at 25 °C. Any CCSD(T) has ωB97M-V's outer waters. All methods share their arrangements, which scatter by about 6 kJ/mol a solute, so small differences between members may be chance. Against 76 potentials that were measured, or follow from measured constants, ωB97M-V's values with 12 outer waters were 0.20 V off on average (34% of their mean size), with a mean error of +0.12. The other methods' average misses were: PBE0-D3(BJ) 0.19, r²SCAN-D4 0.31, CCSD(T) 0.08 (on 12). Between like-charged cases that differ only in the ion or the ligand, the 104 changes were off by 35% of their measured mean size, and 96% of the 83 of 0.2 V or more had the right sign. Within one oxidation state, the 46 changes were off by 14% of their measured mean size, and 100% of the 35 of 0.2 V or more had the right sign. The check of ωB97M-V, whose marks were 0.3 V, 50% and 85%, was passed."], "members": [{"member": "q = 0", "note": "[RuF₂(OH)₂(H₂O)₂] + H⁺ + e⁻ ⇌ [RuF₂(OH)(H₂O)₃].", "ωB97M-V": 1.14, "PBE0-D3(BJ)": 0.79, "r²SCAN-D4": 0.36}, {"member": "q = −1", "note": "[RuF₂(OH)₃(H₂O)]⁻ + H⁺ + e⁻ ⇌ [RuF₂(OH)₂(H₂O)₂]⁻.", "ωB97M-V": 0.94, "PBE0-D3(BJ)": 0.65, "r²SCAN-D4": 0.2}], "agreement": {"margin": 0.05, "all methods": {"on_each_member's_sign": {"agree": 2, "disagree": 0}, "on_each_pair's_order": {"agree": 1, "disagree": 0}}, "PBE0-D3(BJ) against ωB97M-V": {"on_each_member's_sign": {"agree": 2, "disagree": 0}, "on_each_pair's_order": {"agree": 1, "disagree": 0}, "mean_difference": -0.32, "mean_absolute_difference_as_percent_of_the_mean_size": 30.8, "mean_absolute_difference_in_changes_between_members_as_percent_of_their_mean_size": 30.0}, "r²SCAN-D4 against ωB97M-V": {"on_each_member's_sign": {"agree": 2, "disagree": 0}, "on_each_pair's_order": {"agree": 1, "disagree": 0}, "mean_difference": -0.76, "mean_absolute_difference_as_percent_of_the_mean_size": 73.1, "mean_absolute_difference_in_changes_between_members_as_percent_of_their_mean_size": 20.0}}}, {"quantity": "standard potential against the hydrogen electrode, in V, with no outer waters", "methods_and_checks": ["Single points in def2-TZVPD and SMD water, with any CCSD(T) in a local approximation (DLPNO) and near its basis limit, on B3LYP-D4's structures and vibrations of the lowest forms that a learned potential proposed, at 25 °C. Each species' form was chosen by ωB97M-V, allowing for outer waters, and so needn't be its lowest without them, or in another method. Against 76 potentials that were measured, or follow from measured constants, ωB97M-V's values with no outer waters were 0.47 V off on average (83% of their mean size), with a mean error of +0.43. The other methods' average misses were: PBE0-D3(BJ) 0.36, r²SCAN-D4 0.27, LC-ωPBE-D3(BJ) 0.44, CCSD(T) 0.29 (on 12). Between like-charged cases that differ only in the ion or the ligand, the 104 changes were off by 29% of their measured mean size, and 99% of the 83 of 0.2 V or more had the right sign. Within one oxidation state, the 46 changes were off by 18% of their measured mean size, and 100% of the 35 of 0.2 V or more had the right sign. The check of ωB97M-V, whose marks were 0.3 V, 50% and 85%, was missed."], "members": [{"member": "q = 0", "note": "[RuF₂(OH)₂(H₂O)₂] + H⁺ + e⁻ ⇌ [RuF₂(OH)(H₂O)₃].", "ωB97M-V": 0.85, "PBE0-D3(BJ)": 0.51, "r²SCAN-D4": 0.05, "LC-ωPBE-D3(BJ)": 0.73}, {"member": "q = −1", "note": "[RuF₂(OH)₃(H₂O)]⁻ + H⁺ + e⁻ ⇌ [RuF₂(OH)₂(H₂O)₂]⁻.", "ωB97M-V": 0.48, "PBE0-D3(BJ)": 0.13, "r²SCAN-D4": -0.31, "LC-ωPBE-D3(BJ)": 0.34}], "agreement": {"margin": 0.05, "all methods": {"on_each_member's_sign": {"agree": 0, "disagree": 1, "too_close_to_tell": 1}, "on_each_pair's_order": {"agree": 1, "disagree": 0}}, "PBE0-D3(BJ) against ωB97M-V": {"on_each_member's_sign": {"agree": 2, "disagree": 0}, "on_each_pair's_order": {"agree": 1, "disagree": 0}, "mean_difference": -0.345, "mean_absolute_difference_as_percent_of_the_mean_size": 51.9, "mean_absolute_difference_in_changes_between_members_as_percent_of_their_mean_size": 2.7}, "r²SCAN-D4 against ωB97M-V": {"on_each_member's_sign": {"agree": 0, "disagree": 1, "too_close_to_tell": 1}, "on_each_pair's_order": {"agree": 1, "disagree": 0}, "mean_difference": -0.795, "mean_absolute_difference_as_percent_of_the_mean_size": 119.5, "mean_absolute_difference_in_changes_between_members_as_percent_of_their_mean_size": 2.7}, "LC-ωPBE-D3(BJ) against ωB97M-V": {"on_each_member's_sign": {"agree": 2, "disagree": 0}, "on_each_pair's_order": {"agree": 1, "disagree": 0}, "mean_difference": -0.13, "mean_absolute_difference_as_percent_of_the_mean_size": 19.5, "mean_absolute_difference_in_changes_between_members_as_percent_of_their_mean_size": 5.4}}}]}